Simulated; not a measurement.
{"formula": "KBaBi", "space_group": "P6_3/mmc", "property": "band gap under pressure", "method": {"name": "r²SCAN+rVV10, from cells of slightly less and more volume with the shape and atoms relaxed, at 0 K", "program": "dft", "known_error": "In our tests of r²SCAN on nine mostly stiff crystals without moments, the gap's dE/d ln V was on average 1.0 eV from the measured one and its dE/dP 7 meV per GPa, though a soft crystal's error per GPa can be many times that."}, "notes": ["The remaining notes are on the crystal's structure and ground state.", "The ground state's two gaps alone don't show whether spin–orbit coupling has inverted the bands.", "Without spin–orbit coupling, the gap in r²SCAN+rVV10 of a compound of Pb, Bi or Po can be far wider than the real one, as it is in PbTe and Bi₂Te₃.", "With spin–orbit coupling a gap in r²SCAN+rVV10 is usually too narrow, unless the bands are inverted, so it needn't be nearer the real one than the gap without."], "caution": "Some of these results are doubtful; see the notes after them.", "structure": {"cell": {"a": 6.083, "c": 7.486}, "sites": [["K", "2a", 0, 0, 0], ["Ba", "2c", "1/3", "2/3", 0.25], ["Bi", "2d", "1/3", "2/3", 0.75]], "relaxed_in": "r²SCAN+rVV10", "starting_structure": "a calculated one from the Open Quantum Materials Database"}, "values": {"gap_slope_with_pressure_meV_per_GPa": 85.4, "gap_slope_with_log_volume_eV": -1.99, "least_direct_gap_slope_with_log_volume_eV": -1.99, "hydrostatic_bulk_modulus_GPa": 23.3}, "ground_state": {"method": "r²SCAN+rVV10", "program": "dft", "energy_above_hull_meV_per_atom": 0, "band_gap_eV": 0.37, "band_gap_with_spin_orbit_eV": 0.24, "magnetic_order": "none"}, "notes_on_the_results": {"notes": ["With 1% less and more volume (steps of 0.01 in ln V), and the shape and atoms relaxed, the pressure changes by +0.24 and −0.23 GPa, which is a bulk modulus of 23.3 GPa. Each 1% of volume changes a by 0.30% and c by 0.41%.", "The r²SCAN+rVV10 gap changes by +20 meV when squeezed and by −20 meV when stretched, so dE/d ln V is −1.99 eV and dE/dP is 85.4 meV per GPa.", "The gap stays direct, so the least direct gap has nearly the same slope.", "Spin–orbit coupling may invert the bands, and these values, which leave it out, could then be far off."]}, "run_times": {"this_property": ["r²SCAN+rVV10 relaxation in a fixed cell, 5 runs (6 atoms, 180 k-points, 1 step): 11 to 15 s each on 4 vCPUs (Intel Xeon), summing to 70 s.", "r²SCAN+rVV10 single point with band energies, 3 runs (6 atoms, bands at 30 k-points): from 11 s (5×5×5 k-mesh) to 11 s (100 k-points) on 4 vCPUs (Intel Xeon), summing to 33 s.", "Together these used 6.9 vCPU-minutes."]}}